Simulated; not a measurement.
{"step": "Al(C2H5)Cl2* → AlCl2* + C2H5*", "face": "θ-CuAl₂(001)", "about": "Part of a network of reactions for the thermal atomic layer deposition of CuAl2 on itself. The slab was cut from the crystal at rev-vdW-DF2's lattice (a = 6.044, c = 4.870 Å), and is 7.1 Å thick, with its lowest 55% of atoms held and Al outermost. In rev-vdW-DF2 it had the lowest surface energy of 29 endings of 9 low-index faces that aren't polar, each in its smallest cell, at chemical potentials midway between those of the film's equilibria with its two neighbouring solids. In rev-vdW-DF2's tests of this slab with Cl, CO and an adatom, a finer k-mesh than the energies' moved an energy of adsorption by up to 0.07 eV (5.8%), a wider cell (where the site was the same) by 0.02 eV (1.8%), and more held layers by 0.10 eV (8.0%), where the percentages are of those energies' mean size. The film is taken to be this form of the crystal, though it may grow in another, or be amorphous.", "method": "Plane-wave PAW DFT in our DFT code. rev-vdW-DF2 made the structures and vibrations, from starts that learned potentials proposed, and r²SCAN+rVV10, optB88-vdW and RPBE are single points on those structures. optB88-vdW is close kin to rev-vdW-DF2, so their agreement shows little, and RPBE has no dispersion, so it binds large fragments too weakly. A star marks what is adsorbed. Each fragment is alone in its cell on a clean face, where a film that grows is crowded and rough. Energies are electronic, with no zero-point energy unless they say so. The slab is Al64Cu24, with its lowest 48 atoms held, in a cell of 1.46 nm² by 25 Å, with a dipole correction. Its k-mesh is 3×3 for structures and 3×3 for energies, which are extrapolated from a Gaussian smearing of 0.2 eV. Each energy had a search for lower electronic states. rev-vdW-DF2's also tested for a magnet, and the other methods have spin only where it found one. Wavenumbers are with the slab held still, so by the reduced mass the stretch of a bond to one of its atoms is too low, by up to about half where that atom is much the lighter. Reactants and products are each at their lowest found, and apart, from runs that aren't among those timed here. Free molecules and solids were relaxed in rev-vdW-DF2 too, in cells and meshes of their own, and each method has one cutoff for them and the slab. Atoms count as bonded within 1.22 times the sum of their covalent radii plus 0.1 Å, and hollows of different stacking aren't told apart.", "search": "The learned potential PET-MAD began 18 scans and 40 guesses with the bonds half made, and refined the lowest, which it also tried at 24 other places. Another learned potential climbed from 32 copies of the lowest tops. DFT tried 4 of the lowest paths, and a lower one may exist. Moves between sites and conformers are taken to be faster than the step. One calculator jumped between all these structures, which is the likely cause of any warning on its trajectory's energy.", "known_errors": ["Against 15 barriers of small molecules on Ru, Rh, Ir and NiAl, derived from measurements (three are those of functionals that match molecular beams, one of them RPBE), the mean absolute error was 0.41 eV (46% of the mean size) in rev-vdW-DF2, 0.50 (55%) in r²SCAN+rVV10, 0.35 (39%) in optB88-vdW and 0.16 (18%) in RPBE. On average rev-vdW-DF2 put the 7 from the gas 0.56 eV (77%) too low, the 5 splittings on the surface 0.29 eV (31%) too low and the 3 recombinations 0.28 eV (22%) too high. In rev-vdW-DF2, 29 differences between them of over 0.2 eV (0.87 on average) were 58% off, and 86% had the right sign. So rev-vdW-DF2 missed our pass mark (0.2 eV and 25%, with differences under 50% off and 85% right in sign). RPBE met it. Trends between faces are barely tested. No measured case had a halogen, a precursor or a large ligand, or was on Mo or a silicide.", "In all 26 whole reactions that were checked against tabulated enthalpies (of metal halides, carbonyls and RuO₄), all four methods put the way from the gaseous precursor to the film too far uphill, by a mean 1.6 to 1.9 eV a molecule (47% to 57% of the mean size). Their spread doesn't show this error, and how it's shared among the steps is unknown.", "A random 162 steps were searched again on PET-MAD alone, about three times as hard and from another seed. In rev-vdW-DF2 its top was over 0.1 eV lower (about 14% of a typical barrier) in 24, and that much higher in 11. Only 10 of the lower ones were converged saddles that lead to the products, and those were at most 0.5 eV lower.", "As a test of the program alone, VASP made r²SCAN+rVV10 single points on the same structures for 1099 steps of smaller fragments without spin. Its barriers differed from our DFT code's by a mean 0.004 eV (0.6% of their mean size), and by at most 0.03."], "outcome": "The top is a saddle that was converged on DFT's forces, with a negative curvature along its mode. DFT relaxations from its two sides gave the structures before and after it. Those could stop at 0.05 eV/Å, so either may be a shelf and no true minimum.", "top_above_the_reactants_eV": {"rev-vdW-DF2": 0.66, "r²SCAN+rVV10": 0.63, "optB88-vdW": 0.71, "RPBE": 0.78, "range": "0.15 eV, 22% of their mean size (0.08 eV without RPBE)"}, "top_above_the_free_molecule_eV": {"rev-vdW-DF2": -1.04, "r²SCAN+rVV10": -1.17, "optB88-vdW": -1.06, "RPBE": -0.06, "range": "1.11 eV, 133% of their mean size (0.13 eV without RPBE)", "signs": "agree"}, "reaction_energy_eV": {"rev-vdW-DF2": 0.16, "r²SCAN+rVV10": 0.26, "optB88-vdW": 0.09, "RPBE": 0.05, "range": "0.21 eV, 150% of their mean size (0.17 eV without RPBE)", "signs": "agree"}, "rates": {"about": "By transition-state theory, at kT/h over the highest in free energy of the top and the two sides, with no tunnelling, diffusion or count of equivalent paths. Where two fragments meet, a constant is per site, and is to be multiplied by both coverages. The adsorbate's atoms vibrate harmonically on a rigid slab, with imaginary modes and those under 50 cm⁻¹ raised to that, which understates the entropy of what is loosely bound.", "°C": [200, 300, 400], "forward": {"rev-vdW-DF2_zero_point_change_to_the_top_eV": -0.02, "rev-vdW-DF2_prefactor_over_the_top_at_300_°C_per_s": "1.3e+12", "log10_rate_constant_per_s": {"rev-vdW-DF2": [5.3, 6.5, 7.3], "r²SCAN+rVV10": [5.6, 6.7, 7.5], "optB88-vdW": [4.7, 6.0, 6.9], "RPBE": [3.9, 5.4, 6.4], "range": [1.7, 1.3, 1.1], "range_without_RPBE": [0.9, 0.7, 0.6]}}, "backward": {"rev-vdW-DF2_zero_point_change_to_the_top_eV": 0.0, "rev-vdW-DF2_prefactor_over_the_top_at_300_°C_per_s": "8.8e+11", "log10_rate_constant_per_s": {"rev-vdW-DF2": [6.8, 7.7, 8.3], "r²SCAN+rVV10": [8.0, 8.7, 9.2], "optB88-vdW": [5.3, 6.5, 7.3], "RPBE": [4.2, 5.5, 6.5], "range": [3.8, 3.2, 2.7], "range_without_RPBE": [2.7, 2.2, 1.9]}}, "from_the_gas": {"about": "Of an ideal gas that is trapped at every collision, and then either leaves or takes this step, on 15 sites a nm².", "collisions_per_site_and_s_at_10_Pa": [7200.0, 6500.0, 6000.0], "log10_chance_per_collision": {"rev-vdW-DF2": [0.0, 0.0, 0.0], "r²SCAN+rVV10": [0.0, 0.0, 0.0], "optB88-vdW": [0.0, 0.0, 0.0], "RPBE": [-5.2, -5.2, -5.1], "range": [5.2, 5.2, 5.1], "range_without_RPBE": [0.0, 0.0, 0.0]}}}, "in_rev-vdW-DF2": {"apart": {"Al(C2H5)Cl2*": "Al to 2 Al; Cl to 1 Al (×2)", "AlCl2*": "Al to 2 Al; Cl to 1 Al", "C2H5*": "C to 1 Al"}, "along_the_path": {"before": {"eV_against_the_top_on_the_structures_mesh": -0.46, "parting_Al1–C2_Å": 1.98, "bonded": "Al to 4 Al and 1 Cu; Cl to 1 Al (×2)"}, "top": {"eV_against_the_top_on_the_structures_mesh": 0.0, "parting_Al1–C2_Å": 2.7, "bonded": "Al to 4 Al and 1 Cu; C to 1 Al; Cl to 1 Al"}, "after": {"eV_against_the_top_on_the_structures_mesh": -0.14, "parting_Al1–C2_Å": 3.6, "bonded": "Al to 3 Al and 1 Cu; C to 1 Al; Cl to 1 Al"}}, "at_the_top": {"bonds_to_the_slab_Å": {"Al1–Cu(s)": [2.44], "Al1–Al(s)": [2.8, 2.81, 2.9, 2.93], "C2–Al(s)": [2.08], "Cl9–Al(s)": [2.46]}, "own_bonds_Å": {"C2–C5": 1.53, "Al1–Cl9": 2.3, "Al1–Cl10": 2.15}, "bader_charge_e": -0.74, "bader_charges_e": {"Al1": 1.67, "C2": -0.7, "C5": 0.03, "Cl9": -0.87, "Cl10": -0.81}, "work_function_eV": {"clean": 4.06, "with_it": 4.36}, "d_band_centre_of_the_bonded_atoms_when_clean_eV": -3.8, "largest_move_of_a_slab_atom_Å": 0.48, "wavenumbers_cm-1": "101i 44 64 81 86 92 135 148 153 191 216 238 332 398 478 529 876 940 977 1155 1204 1356 1379 1423 1438 2902 2908 2951 2967 2987", "structure_Å": "Al1 0.00 0.00 1.65; C2 1.45 -2.13 2.48; H3 1.32 -1.23 3.11; H4 2.55 -2.26 2.48; C5 0.76 -3.31 3.16; H6 1.00 -4.27 2.67; H7 1.05 -3.39 4.22; H8 -0.34 -3.20 3.13; Cl9 1.73 1.28 2.47; Cl10 -1.35 -0.31 3.29; Cu(s) 0.10 -0.17 -0.78; Al(s) -2.12 -1.19 0.01; Al(s) -0.95 2.09 0.04; Al(s) 1.19 -2.21 0.42; Al(s) 2.32 0.85 0.12"}}, "notes": ["No barrier was sought between the gas and its adsorbed state."], "run_times": ["a search for a fragment's poses with the learned potential PET-MAD (98 atoms): 608 s on 16 vCPUs (AMD EPYC).", "a search for a step's saddles with the learned potential PET-MAD (98 atoms): 734 s on 16 vCPUs (AMD EPYC).", "rev-vdW-DF2 search for a saddle and its ends in our DFT code, with the learned potential PET-MAD choosing the steps, 2 runs (98 atoms): 879 to 1,272 s each on 16 vCPUs (AMD EPYC).", "rev-vdW-DF2 relaxation of a slab in our DFT code (88 atoms): 45 s on 16 vCPUs (AMD EPYC).", "rev-vdW-DF2 single point on a slab in our DFT code, with a search for lower electronic states, 3 runs (88 to 98 atoms): 29 to 314 s each on 16 vCPUs (AMD EPYC).", "r²SCAN+rVV10 single point on a slab in our DFT code, with a search for lower electronic states, 2 runs (88 to 98 atoms): 112 to 239 s each on 16 vCPUs (AMD EPYC).", "optB88-vdW single point on a slab in our DFT code, with a search for lower electronic states, 2 runs (88 to 98 atoms): 32 to 82 s each on 16 vCPUs (AMD EPYC, Intel Xeon).", "RPBE single point on a slab in our DFT code, with a search for lower electronic states, 2 runs (88 to 98 atoms): 34 to 41 s each on 16 vCPUs (AMD EPYC).", "searches for saddles and their ends with a learned potential, and not DFT (98 atoms): 20 s on one shared H100.", "rev-vdW-DF2 force constants of an adsorbate by finite differences in our DFT code, 2 runs (98 atoms): 631 to 672 s each on 16 vCPUs (AMD EPYC)."]}